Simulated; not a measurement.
{"formula": "K2SrCdBiSb", "space_group": "Pmc2_1", "property": "spin–orbit splittings at the band edges", "method": {"name": "r²SCAN with spin–orbit coupling", "program": "dft", "known_error": "In our tests on 11 semiconductors with no atom heavier than tellurium, r²SCAN's split-off energies were typically 5% under the measured ones (in Carrier and Wei, arXiv:cond-mat/0403409), while its gaps are usually too narrow, and its spin splittings have had only one test against measurement (Sakano et al., arXiv:1205.3005)."}, "notes": ["The bands, and so the gap, were made self-consistent with spin–orbit coupling, with no atom moved.", "Coordinates of k are in the reciprocal axes of the conventional cell.", "The remaining notes are on the crystal's structure and ground state.", "The ground state's two gaps alone don't show whether spin–orbit coupling has inverted the bands.", "Without spin–orbit coupling, the gap in r²SCAN+rVV10 of a compound of Pb, Bi or Po can be far wider than the real one, as it is in PbTe and Bi₂Te₃.", "With spin–orbit coupling a gap in r²SCAN+rVV10 is usually too narrow, unless the bands are inverted, so it needn't be nearer the real one than the gap without."], "caution": "Some of these results are doubtful; see the notes after them.", "values": {"r²SCAN_gap_without_the_coupling_eV": 0.42, "r²SCAN_gap_with_the_coupling_eV": 0.08, "valence_top_at": "near k = (0.01, 0, 0)", "conduction_bottom_at": "near k = (0.01, 0, 0)", "valence_spin_splitting_meV": 63, "valence_spin_splitting_coefficient_α_eV_Å": 2.9, "conduction_spin_splitting_meV": 56, "conduction_spin_splitting_coefficient_α_eV_Å": 3.1}, "structure": {"cell": {"a": 4.99, "b": 9.947, "c": 8.213}, "sites": [["K", "2a", 0, 0.1663, 0], ["K", "2b", 0.5, 0.0769, 0.3084], ["Sr", "2a", 0, 0.4554, 0.3415], ["Cd", "2b", 0.5, 0.327, 0.6892], ["Bi", "2a", 0, 0.1812, 0.5865], ["Sb", "2b", 0.5, 0.3918, 0.0564]], "relaxed_in": "r²SCAN+rVV10", "starting_structure": "a calculated one from the Open Quantum Materials Database"}, "ground_state": {"method": "r²SCAN+rVV10", "program": "dft", "energy_above_hull_meV_per_atom": 0, "magnetic_order": "none"}, "notes_on_the_results": {"notes": ["In so narrow a gap the coupling may have inverted the bands, which this calculation doesn't check.", "r²SCAN's gap with the coupling, 0.08 eV, is well under HSE06's with spin–orbit coupling, 0.16, which can make the spin splittings many times too large.", "Without the coupling, the valence edge at Γ has three levels within 299 meV. With it, the second pair of levels there lies 164 meV lower than the first, and the third 837 meV lower. The closest fit to one threefold level has a split-off energy of 716 meV. That doesn't count as a value, since the coupling may have carried them past the other edge.", "Without the coupling, the conduction edge isn't a threefold level that lies clear of the other bands, so it gets no split-off energy.", "Spins at the valence edge: the band's two branches lie 63 meV apart. The edge lies 0.013 Å⁻¹ from Γ, where time reversal makes them meet, and 22 meV higher than the band there. Near Γ they part by 2αk, with a linear coefficient α of 2.93 eV Å along [1 0 0] and next to nothing across it. The spins keep mostly to one axis, along [0 1 0]. Their component along it makes up 100% of their squared length, with each direction of k weighted by its splitting squared. Rashba's pattern makes up 50% of the spins' squared length, with the same weights.", "Spins at the conduction edge: the band's two branches lie 56 meV apart. The edge lies 0.010 Å⁻¹ from Γ, where time reversal makes them meet, and 19 meV lower than the band there. Near Γ they part by 2αk, with a linear coefficient α of 3.13 eV Å along [1 0 0], 0.59 along [0 1 0], and next to nothing at right angles to both. The spins keep mostly to one axis, along [0 1 0]. Their component along it makes up 97% of their squared length, with each direction of k weighted by its splitting squared. Rashba's pattern makes up 66% of the spins' squared length, with the same weights."]}, "run_times": {"this_property": ["r²SCAN single point, 2 runs (12 atoms): 13 s (24 k-points) and 42 s (108 k-points) on 4 vCPUs (Intel Xeon).", "r²SCAN single point with band energies (12 atoms, 60 k-points, bands at 87 k-points): 25 s on 16 vCPUs (Intel Xeon).", "r²SCAN single point with band energies (12 atoms, 60 k-points, bands at 8 k-points): 39 s on 4 vCPUs (Intel Xeon).", "r²SCAN+SOC single point with band energies (12 atoms, 54 k-points, with a search for the band edges over many further k-points): 76 s on 16 vCPUs (Intel Xeon).", "Together these used 33 vCPU-minutes."]}}